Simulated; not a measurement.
{"formula": "TlSbS2", "space_group": "P-1", "property": "relaxed structure and ground state", "method": {"name": "rev-vdW-DF2", "program": "VASP 6.6.1", "in_general": "The crystal is relaxed with density functional theory in VASP, a plane-wave PAW code, using rev-vdW-DF2, a nonlocal van der Waals functional, with spin. DFT starts from a learned potential's guess (PET-MAD or PET-OMat) where that lies near the starting structure, and from the starting structure too where the guess goes far. A few collinear magnetic orders are tried wherever a moment survives, and the relaxation keeps the starting symmetry unless such an order lowers it. All this is at 0 K, for perfectly ordered crystals, without zero-point energy, spin–orbit coupling or a Hubbard U. VASP gives the energies, forces and stresses, and our own optimiser moves the atoms and the cell, with the stress corrected for the finite cutoff.", "caveats": ["Spin–orbit coupling, which is left out, may narrow this gap. In our tests on 202 insulators with thallium, pooled over methods from PBE and r²SCAN to hybrids and G₀W₀, it took 0.15 eV off the gap in the median, and up to 1.0."]}, "structure": {"cell": {"a": 6.14, "b": 6.45, "c": 11.843, "alpha": 102.95, "beta": 97.18, "gamma": 105.41}, "sites": [["Tl", "2i", 0.0673, 0.3027, 0.1677], ["Tl", "2i", 0.3932, 0.7177, 0.5787], ["Sb", "2i", 0.1111, 0.2207, 0.6618], ["Sb", "2i", 0.4468, 0.7852, 0.0878], ["S", "2i", 0.0839, 0.181, 0.4054], ["S", "2i", 0.1471, 0.229, 0.8869], ["S", "2i", 0.48, 0.8074, 0.8597], ["S", "2i", 0.4797, 0.7801, 0.3234]], "relaxed_in": "rev-vdW-DF2", "starting_structure": "a measured one from the Crystallography Open Database", "before_relaxation": {"space_group": "P-1", "cell": {"a": 6.123, "b": 6.293, "c": 11.838, "alpha": 101.34, "beta": 98.39, "gamma": 103.21}, "sites": [["Tl", "2i", 0.0616, 0.3084, 0.1619], ["Tl", "2i", 0.3944, 0.7154, 0.582], ["Sb", "2i", 0.0961, 0.2163, 0.6583], ["Sb", "2i", 0.4641, 0.7844, 0.093], ["S", "2i", 0.088, 0.18, 0.4044], ["S", "2i", 0.132, 0.221, 0.8806], ["S", "2i", 0.485, 0.811, 0.8603], ["S", "2i", 0.499, 0.778, 0.3231]]}}, "values": {"volume_Å3_per_atom": 27.0, "density_g_per_cm3": 6.0, "formation_energy_eV_per_atom": -0.377, "band_gap_eV": 1.15, "least_direct_gap_eV": 1.17, "magnetic_order": "none"}, "measured": ["Measured at an unlisted temperature: a = 6.123 Å, b = 6.293 Å, c = 11.838 Å, α = 101.34°, β = 98.39° and γ = 103.21° (Rey et al., Acta Crystallographica C, 1983; COD 9007704). The relaxed volume is 1.3% larger. In the measured cell, the relaxed fractional coordinates put every atom within 0.13 Å of its measured place."], "notes_on_the_results": {"notes": ["Relaxed TlSbS₂: space group P-1, 16 atoms in the primitive cell, 27.00 Å³ per atom, 6.00 g/cm³", "Neighbours: Tl1 has 6 S at 3.08 to 3.38 Å [1 more S at 3.75 Å]. Tl2 has 6 S at 3.03 to 3.49 Å, 1 Sb at 3.62 Å and 1 Tl at 3.65 Å [1 more S at 3.88 Å]. Sb1 has 4 S (3 at 2.44 to 2.63 and 1 at 2.97 Å) and 1 Tl at 3.62 Å [SbS₄, with angles of 84 to 176°]. Sb2 has 4 S at 2.46 to 2.78 Å [SbS₄, all to one side, with angles of 85 to 172°]. S1 has 2 Sb at 2.44 and 2.97 Å and 4 Tl at 3.07 to 3.49 Å. S2 has 2 Sb at 2.50 and 2.63 Å (95° apart) and 2 Tl at 3.21 and 3.37 Å. S3 has 2 Sb at 2.46 and 2.77 Å (93° apart) and 3 Tl (1 at 3.08 and 2 at 3.20 Å). S4 has 2 Sb at 2.50 and 2.78 Å and 3 Tl (1 at 3.03, 1 at 3.23 and 1 at 3.38 Å). The shortest Sb–Sb distance is 3.78 Å.", "DFT ends in this structure both from the starting structure and from a learned potential's guess.", "Formation energy: −0.377 eV per atom, from hcp Tl (space group P6_3/mmc), rhombohedral Sb (space group R-3m) and orthorhombic S₈ (space group Fddd).", "Magnetism: no moments survive from a start with parallel spins.", "Band gap (rev-vdW-DF2): 1.15 eV, indirect, from a point near k = (−0.43, 0.1, 0.11) to the zone-boundary point k = (0.5, 0, 0). At their nearest, the two edges' k-points lie 0.17 Å⁻¹ apart. The least direct gap is 1.17 eV, at a point near k = (−0.45, 0.08, 0.12). Spin–orbit coupling, which is left out, may narrow this gap. In our tests on 202 insulators with thallium, pooled over methods from PBE and r²SCAN to hybrids and G₀W₀, it took 0.15 eV off the gap in the median, and up to 1.0. Here k is in the reciprocal axes of the conventional cell."]}, "run_times": {"this_calculation": ["VASP, rev-vdW-DF2 single point, 2 runs (16 atoms, 18 k-points, spin-polarised, light settings): 2.2 to 2.6 min each on 32 vCPUs (AMD EPYC).", "The learned potential PET-OMat, finite-difference Hessian to precondition DFT's relaxation, 4 runs (16 atoms): 11 to 12 s each on 4 vCPUs (AMD EPYC), summing to 47 s.", "VASP, rev-vdW-DF2 relaxation, 4 runs (16 atoms): from 3.7 min (8 k-points, 5 steps) to 9.7 min (18 k-points, 8 steps) on 32 vCPUs, summing to 31 min.", "VASP, rev-vdW-DF2 single point with band energies (16 atoms, 24 k-points, bands at 197 k-points): 14 min on 32 vCPUs (AMD EPYC).", "Together these used 27 vCPU-hours."]}}